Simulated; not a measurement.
{"material": "Hf4CuP", "space_group": "P4/mcc (124)", "method": "Plane-wave PAW DFT in our DFT code, on a perfect, fully ordered crystal, which may really be disordered, or stable only at another pressure or temperature. The main method, r²SCAN, relaxed it at 0 K within its space group, and searched its primitive cell for a lower electronic or magnetic state. Its Fermi surface is in r²SCAN, PBEsol, LAK (the meta-GGA of Lebeda, Aschebrock and Kümmel), HSE06 and r²SCAN with spin–orbit coupling, all from that structure and any moments, with no further search. Spin–orbit coupling is left out unless it's named. The interpolated bands were cut into sheets at a row of energies, for a thermal mean at 295 K, and Chambers's formula was summed over the electrons' semiclassical orbits on them, without magnetic breakdown. Except in any section on phonons, the scattering isn't calculated. Every state is assumed to have either the same mean free path λ or the same relaxation time, whose size then cancels from the weak-field Hall coefficient. In r²SCAN, PBEsol, LAK, HSE06 and r²SCAN with spin–orbit coupling the sheets are the program's coarser ones, since the run with the usual ones failed. The Hall tensors for assumed scattering in r²SCAN, PBEsol, LAK, HSE06 and r²SCAN with spin–orbit coupling, at 295 K, and any bands' parts of them, come instead from further runs, in which our own code summed the weak-field limit of Chambers's formula over the sheets' triangles, with no orbits. Those sheets were cut at the usual accuracy.", "definitions": "The Hall tensor R is that of E = (R B) × J, and is negative for electrons. Its mean is a third of its trace. The Hall density is 1/|eR|, from that mean, and counts the carriers only for a single round pocket. ρλ is the resistivity times an equal path, and its mean is that of the mean conductivity. The Hall mobility is the size of the mean R over the mean resistivity, so in an anisotropic metal it mixes directions. It's left out where the anisotropy is extreme, or puts it above the mobility for every choice of axes. The ballistic conductance is per area of the named plane. x lies along a, y in the plane of a and b, and z at right angles to both.", "tests": "Our tests, as shares of a Hall tensor's largest component (or of 0.5e-10 m³/C, if that is more), for assumed scattering: in the main method, finer meshes and sheets moved about 4,000 metals' tensors at 0 K by a median 0.3%, about one in 100 by over 10%, and the worst by 56%. Our own sum over the triangles stands in for the orbits where the usual sheets failed, where ρλ differs over tenfold between directions, or where the tensors at 0 and 295 K lie very far apart. In PBEsol, VASP with BoltzTraP2 repeated 131 cells of up to 8 atoms within a median 2.5% for equal paths and 5% for equal times, though a tenth were over about 20% off, and the worst 73%. The finer settings moved the mean transverse magnetoresistance at 100 T nm by a median 0.3% of itself and up to 20%, where it's over 0.001%. HSE06's k-mesh is twice as coarse as the others', and neither it nor the phonons' meshes were tested.", "lab_check": "Our Hall coefficients missed their lab check, which was fixed beforehand for equal paths. In 15 nonmagnetic compounds at room temperature, two of them silicides and none an aluminide, the main method's differed from the measured ones by a median 59%, with one sign wrong, and 5 of 14 elements' signs were wrong too. For equal times the compounds' differed by 57%, with no sign wrong. With the phonons' own scattering they differed by 39%, with no sign wrong, in the 14 that gave a value. Most of the measurements are of films or were read off figures, and three doubtful ones were left out. Other studies of three of our worst misses, which we looked for only afterwards, differ from those used by up to tenfold and lie nearer to ours, so these figures may overstate our errors up to twofold.", "doubts": ["Some of these results are doubtful; see the notes after them."], "with_the_phonons'_scattering": "Its phonons weren't calculated, so its stability is unchecked too.", "Hall_coefficient_at_295_K_for_assumed_scattering_1e-10_m3_C": {"r²SCAN": {"equal_mean_free_paths": {"field along a": 1.65, "field along c": 2.0, "mean": 1.76}, "equal_relaxation_times": {"field along a": 1.12, "field along c": 1.87, "mean": 1.37}}, "PBEsol": {"equal_mean_free_paths": {"field along a": 0.304, "field along c": 2.42, "mean": 1.01}, "equal_relaxation_times": {"field along a": -0.274, "field along c": 0.81, "mean": 0.087}}, "LAK": {"equal_mean_free_paths": {"field along a": 2.61, "field along c": 2.36, "mean": 2.53}, "equal_relaxation_times": {"field along a": 2.18, "field along c": 3.67, "mean": 2.67}}, "HSE06": {"equal_mean_free_paths": {"field along a": 2.77, "field along c": 0.616, "mean": 2.05}, "equal_relaxation_times": {"field along a": 2.17, "field along c": 2.59, "mean": 2.31}}, "r²SCAN with spin–orbit coupling": {"equal_mean_free_paths": {"field along a": 2.69, "field along c": 2.38, "mean": 2.58}, "equal_relaxation_times": {"field along a": 1.64, "field along c": 2.51, "mean": 1.93}}}, "its_mean_for_equal_paths": {"sign": "All 5 methods with a value have it positive, though they share that assumption.", "range_across_methods_1e-10_m3_C": 1.57, "as_percent_of_their_mean_size": 79.0}, "from_that_mean": {"r²SCAN": {"sign": "as of holes", "Hall_density_1e22_per_cm3": 3.54, "Hall_density_per_atom": 0.639, "Hall_mobility_for_each_nm_of_path_cm2_V_s": 1.09}, "PBEsol": {"sign": "as of holes", "Hall_density_1e22_per_cm3": 6.2, "Hall_density_per_atom": 1.12, "Hall_mobility_for_each_nm_of_path_cm2_V_s": 0.643}, "LAK": {"sign": "as of holes", "Hall_density_1e22_per_cm3": 2.47, "Hall_density_per_atom": 0.446, "Hall_mobility_for_each_nm_of_path_cm2_V_s": 1.6}, "HSE06": {"sign": "as of holes", "Hall_density_1e22_per_cm3": 3.04, "Hall_density_per_atom": 0.55, "Hall_mobility_for_each_nm_of_path_cm2_V_s": 1.17}, "r²SCAN with spin–orbit coupling": {"sign": "as of holes", "Hall_density_1e22_per_cm3": 2.41, "Hall_density_per_atom": 0.436, "Hall_mobility_for_each_nm_of_path_cm2_V_s": 1.43}}, "by_band_in_r²SCAN_for_equal_paths": {"about": "The bands near the Fermi level, upwards in energy, but for those with next to no part. Two that a screw axis sticks together on a face of the zone count as one.", "bands": [{"percent_of_the_conductivity": 2.7, "part_of_the_mean_Hall_coefficient_1e-10_m3_C": 0.952}, {"percent_of_the_conductivity": 46.3, "part_of_the_mean_Hall_coefficient_1e-10_m3_C": 6.33}, {"percent_of_the_conductivity": 46.8, "part_of_the_mean_Hall_coefficient_1e-10_m3_C": -4.32}, {"percent_of_the_conductivity": 4.1, "part_of_the_mean_Hall_coefficient_1e-10_m3_C": -1.2}]}, "magnetoresistance": {"about": "The rise of the resistivity in a field, in % and to no finer than 0.001, for equal paths. It depends only on the field times the path. A mean is over fields and currents along x, y and z. These values have no lab check.", "transverse_mean": {"r²SCAN": {"100 T nm": 5.6, "1000 T nm": 110.0}, "PBEsol": {"100 T nm": 5.5, "1000 T nm": 110.0}, "LAK": {"100 T nm": 5.6, "1000 T nm": 110.0}, "HSE06": {"100 T nm": 5.5, "1000 T nm": 110.0}, "r²SCAN with spin–orbit coupling": {"100 T nm": 4.7, "1000 T nm": 100.0}}, "longitudinal_mean": {"r²SCAN": {"100 T nm": 2.7, "1000 T nm": 32.0}, "PBEsol": {"100 T nm": 2.8, "1000 T nm": 33.0}, "LAK": {"100 T nm": 2.6, "1000 T nm": 31.0}, "HSE06": {"100 T nm": 2.6, "1000 T nm": 30.0}, "r²SCAN with spin–orbit coupling": {"100 T nm": 2.0, "1000 T nm": 26.0}}, "in_r²SCAN_at_100_T_nm": {"field along x": {"current along x": 3.3, "current along y": 6.7, "current along z": 5.4}, "field along y": {"current along x": 6.7, "current along y": 3.3, "current along z": 5.4}, "field along z": {"current along x": 4.8, "current along y": 4.8, "current along z": 1.4}}}, "Fermi_surface": {"r²SCAN": {"rho_lambda_1e-16_ohm_m2": {"along a": 18.8, "along c": 12.5, "mean": 16.1}, "mean_speed_1e5_m_s": 3.42, "ballistic_conductance_1e15_S_m2": {"(001)": 0.526, "(100)": 0.4, "(110)": 0.408, "(101)": 0.501, "(111)": 0.492}}, "PBEsol": {"rho_lambda_1e-16_ohm_m2": {"along a": 18.2, "along c": 12.2, "mean": 15.7}, "mean_speed_1e5_m_s": 3.18, "ballistic_conductance_1e15_S_m2": {"(001)": 0.545, "(100)": 0.417, "(110)": 0.418, "(101)": 0.516, "(111)": 0.505}}, "LAK": {"rho_lambda_1e-16_ohm_m2": {"along a": 18.6, "along c": 12.2, "mean": 15.8}, "mean_speed_1e5_m_s": 3.47, "ballistic_conductance_1e15_S_m2": {"(001)": 0.534, "(100)": 0.404, "(110)": 0.415, "(101)": 0.513, "(111)": 0.502}}, "HSE06": {"rho_lambda_1e-16_ohm_m2": {"along a": 20.4, "along c": 13.8, "mean": 17.6}, "mean_speed_1e5_m_s": 4.15, "ballistic_conductance_1e15_S_m2": {"(001)": 0.48, "(100)": 0.365, "(110)": 0.381, "(101)": 0.459, "(111)": 0.452}}, "r²SCAN with spin–orbit coupling": {"rho_lambda_1e-16_ohm_m2": {"along a": 21.0, "along c": 14.2, "mean": 18.1}, "mean_speed_1e5_m_s": 3.06, "ballistic_conductance_1e15_S_m2": {"(001)": 0.465, "(100)": 0.356, "(110)": 0.368, "(101)": 0.446, "(111)": 0.438}}}, "at_0_K": {"Hall_coefficient_1e-10_m3_C": {"r²SCAN": {"equal_mean_free_paths": {"field along a": 3.44, "field along c": 7.69, "mean": 4.86}, "equal_relaxation_times": {"field along a": 1.91, "field along c": 4.92, "mean": 2.91}}}, "largest_change_of_a_component_with_finer_meshes_and_sheets_in_r²SCAN": {"equal_mean_free_paths": {"1e-10_m3_C": 0.057, "percent_of_the_largest_component": 0.7}, "equal_relaxation_times": {"1e-10_m3_C": 0.025, "percent_of_the_largest_component": 0.5}}}, "copper_calculated_likewise": {"Hall_coefficient_at_295_K_1e-10_m3_C": {"with_the_phonons'_scattering": {"r²SCAN": -0.399, "PBEsol": -0.389, "RPBE": -0.477}, "equal_mean_free_paths": {"r²SCAN": -0.357, "PBEsol": -0.358, "LAK": -0.35, "HSE06": -0.375}, "equal_relaxation_times": {"r²SCAN": -0.452, "PBEsol": -0.453, "LAK": -0.444, "HSE06": -0.472}}, "transverse_magnetoresistance_at_100_T_nm_percent": {"r²SCAN": 0.027, "PBEsol": 0.027, "LAK": 0.027, "HSE06": 0.028}}, "structure_in_r²SCAN": {"conventional_cell": {"lengths_A": [6.4395, 6.4395, 5.2274], "angles_deg": [90.0, 90.0, 90.0]}, "primitive_vectors_A": [[6.4395, 0.0, 0.0], [0.0, 6.4395, 0.0], [0.0, 0.0, 5.2274]], "fractional_sites": [["Hf", 0.1591, 0.3448, 0.0], ["Hf", 0.8409, 0.6552, 0.0], ["Hf", 0.6552, 0.1591, 0.0], ["Hf", 0.3448, 0.8409, 0.0], ["Hf", 0.8409, 0.3448, 0.5], ["Hf", 0.1591, 0.6552, 0.5], ["Hf", 0.3448, 0.1591, 0.5], ["Hf", 0.6552, 0.8409, 0.5], ["Cu", 0.0, 0.0, 0.25], ["Cu", 0.0, 0.0, 0.75], ["P", 0.5, 0.5, 0.25], ["P", 0.5, 0.5, 0.75]]}, "notes_on_the_results": {"doubts": ["In HSE06 the program warned of a possible lower state, with a gap or unpaired spins, though true metals can get that warning too. None was searched for.", "In r²SCAN its bands' parts of the mean Hall coefficient for equal paths nearly cancel, so unequal scattering could change even its sign.", "In r²SCAN the Hall tensor's terms change sharply with energy, which our row of energies may not resolve, so at 295 K it may be 10% off or more."]}, "run_times": ["r²SCAN relaxation of the crystal, with a search for lower electronic states, in our DFT code (12 atoms): 160 s on 32 vCPUs (AMD EPYC).", "r²SCAN Fermi sheets at 295 K, with their orbits in a magnetic field, in our DFT code, in which at least one calculation stopped for want of memory: 274 s on 16 vCPUs (Intel Xeon).", "r²SCAN Fermi sheets at 295 K, with their orbits in a magnetic field, in our DFT code (12 atoms): 356 s on 16 vCPUs (AMD EPYC).", "r²SCAN Fermi sheets at 0 K, with their orbits in a magnetic field, in our DFT code, 2 runs (12 atoms): 71 to 205 s each on 16 vCPUs (AMD EPYC, Intel Xeon).", "PBEsol Fermi sheets at 295 K, with their orbits in a magnetic field, in our DFT code, in which at least one calculation stopped for want of memory: 222 s on 16 vCPUs (Intel Xeon).", "PBEsol Fermi sheets at 295 K, with their orbits in a magnetic field, in our DFT code (12 atoms): 191 s on 16 vCPUs (AMD EPYC 9R45).", "LAK Fermi sheets at 295 K, with their orbits in a magnetic field, in our DFT code, in which at least one calculation stopped for want of memory: 230 s on 16 vCPUs (Intel Xeon).", "LAK Fermi sheets at 295 K, with their orbits in a magnetic field, in our DFT code (12 atoms): 337 s on 16 vCPUs (AMD EPYC 9755).", "HSE06 Fermi sheets at 295 K, with their orbits in a magnetic field, in our DFT code, in which at least one calculation stopped for want of memory: 164 s on 16 vCPUs (AMD EPYC).", "HSE06 Fermi sheets at 295 K, with their orbits in a magnetic field, in our DFT code (12 atoms): 378 s on 16 vCPUs (AMD EPYC 9755).", "r²SCAN with spin–orbit coupling Fermi sheets at 295 K, with their orbits in a magnetic field, in our DFT code, in which at least one calculation stopped for want of memory: 681 s on 16 vCPUs (AMD EPYC).", "r²SCAN with spin–orbit coupling Fermi sheets at 295 K, with their orbits in a magnetic field, in our DFT code (12 atoms): 220 s on 16 vCPUs (AMD EPYC).", "r²SCAN Fermi sheets at 295 K, for the sum over their triangles, in our DFT code, in which at least one calculation stopped for want of memory: 175 s on 16 vCPUs (Intel Xeon).", "r²SCAN Fermi sheets at 295 K, for the sum over their triangles, in our DFT code (12 atoms): 1,488 s on 32 vCPUs (Intel Xeon).", "PBEsol Fermi sheets at 295 K, for the sum over their triangles, in our DFT code, in which at least one calculation stopped for want of memory: 364 s on 16 vCPUs (Intel Xeon).", "PBEsol Fermi sheets at 295 K, for the sum over their triangles, in our DFT code (12 atoms): 800 s on 32 vCPUs (AMD EPYC).", "LAK Fermi sheets at 295 K, for the sum over their triangles, in our DFT code, in which at least one calculation stopped for want of memory: 724 s on 16 vCPUs (Intel Xeon).", "LAK Fermi sheets at 295 K, for the sum over their triangles, in our DFT code (12 atoms): 1,522 s on 32 vCPUs (Intel Xeon).", "HSE06 Fermi sheets at 295 K, for the sum over their triangles, in our DFT code (12 atoms): 1,072 s on 16 vCPUs (AMD EPYC).", "r²SCAN with spin–orbit coupling Fermi sheets at 295 K, for the sum over their triangles, in our DFT code, in which at least one calculation stopped for want of memory: 458 s on 16 vCPUs (Intel Xeon).", "r²SCAN with spin–orbit coupling Fermi sheets at 295 K, for the sum over their triangles, in our DFT code (12 atoms): 2,864 s on 32 vCPUs (Intel Xeon)."]}